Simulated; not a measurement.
{"formula": "CaIrAl2", "space_group": "Cmcm", "property": "plasma frequency and Fermi velocity", "method": {"name": "r²SCAN", "program": "The DFT code and BoltzTraP2 26.3.1", "known_error": "In our tests on 28 metals, its plasma frequencies missed the measured ones by 13% in the median and were mostly too high, most of all in the magnets Fe and FeSn, at 1.7 and 2.6 times the measured."}, "notes": ["BoltzTraP2 interpolated the bands from 1540 irreducible k-points. The sums over the Fermi surface are at 300 K, without spin–orbit coupling. The plasma frequency is Drude's, unscreened. All electrons are taken to have one mean free path λ, which isn't calculated. Correlations that make electrons heavier are left out."], "caution": "The crystal's structure or ground state is in some doubt; see the notes after the results.", "values": {"plasma_frequency_eV": 4.58, "rms_fermi_velocity_1e5_m_per_s": 6.25, "resistivity_times_mean_free_path_1e-16_ohm_m2": 15.6, "lowest_plasma_frequency_eV": 2.14, "highest_plasma_frequency_eV": 5.48, "resistivity_times_mean_free_path_along_best_axis_1e-16_ohm_m2": 11.3, "resistivity_times_mean_free_path_along_worst_axis_1e-16_ohm_m2": 54.0}, "structure": {"cell": {"a": 4.18, "b": 10.705, "c": 7.202}, "sites": [["Ca", "4c", 0, 0.0554, 0.25], ["Ir", "4c", 0, 0.7837, 0.25], ["Al", "8f", 0, 0.3253, 0.06]], "relaxed_in": "r²SCAN", "starting_structure": "a calculated one from the Alexandria database"}, "ground_state": {"method": "r²SCAN", "program": "dft", "energy_above_hull_meV_per_atom": 22, "magnetic_order": "none"}, "notes_on_the_results": {"notes": ["The plasma frequency is 5.48 eV along c, 5.33 along a and 2.14 along b, with a root mean square of 4.58. On their own k-mesh, these sums have 0.42 states per eV and atom at the Fermi level.", "The resistivity times λ is 11.3 × 10⁻¹⁶ Ω m² along c, 11.7 along a and 54.0 along b, with a harmonic mean of 15.6.", "The remaining notes are on the crystal's structure and ground state.", "The crystal lies 22 meV per atom above another structure of this formula, one built by analogy with a form of CaIrGa₂, in space group Pnma."]}, "run_times": {"this_property": ["r²SCAN single point with band energies (8 atoms, 300 k-points, bands at 102 k-points): 15 s on 4 vCPUs (AMD EPYC).", "r²SCAN single point with band energies, 6 runs (8 atoms, 300 k-points): from 12 s (bands at 228 k-points) to 25 s (bands at 1,540 k-points) on 16 vCPUs (AMD EPYC), summing to 96 s.", "BoltzTraP2, band interpolation and Boltzmann transport, 4 runs (8 atoms, 5 bands): from 7 s (102 irreducible k-points) to 20 s (1,540 irreducible k-points) on 4 vCPUs (AMD EPYC), summing to 45 s.", "Together these used 30 vCPU-minutes."]}}